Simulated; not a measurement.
{"formula": "SbF3", "space_group": "Ama2", "property": "formation and cohesive energy", "units": {"formation energy": "eV per atom", "cohesive energy": "eV per atom"}, "notes": ["The measured volume is a single paper's, mostly at room temperature, and other papers' can differ from it by 1 or 2%.", "These energies are for 0 K, without zero-point motion, and without spin–orbit coupling unless their method names it.", "The starting structure is a measured one from the Crystallography Open Database, with 8 atoms in the primitive cell.", "A method without structure_from relaxed the crystal itself. Its time sums all of its runs on this crystal, with any search of magnetic orders. A method with structure_from starts from that ground state, whose runs its time leaves out, and so does one with relaxed_again_from, which then relaxes the crystal by its own method. Runs on elements and free atoms, which many crystals share, are mostly left out too. Machines differ, so like runs' times can differ severalfold. K-points are counted before symmetry."], "calculated": {"learned potentials": [{"method": "MACE-MPA-0 (a learned potential that was trained on PBE), at its own relaxed structure and not DFT's", "program": "UPET 0.3.1; MACE 0.3.16; ASE 3.30", "values": {"formation energy": -2.345}, "vCPU_hours": 0.72, "longest_run": "The learned potentials MACE-MPA-0, PET-MAD, PET-OMat and PET-OMATPES, relaxation in each (152 atoms): 3.8 min on 4 vCPUs (AMD EPYC)", "time_is_shared_with": ["PET-MAD", "PET-OMATPES", "PET-OMat"]}, {"method": "PET-MAD (a learned potential that was trained on r²SCAN), at its own relaxed structure and not DFT's", "program": "UPET 0.3.1; MACE 0.3.16; ASE 3.30", "values": {"formation energy": -2.467}, "vCPU_hours": 0.72, "longest_run": "The learned potentials MACE-MPA-0, PET-MAD, PET-OMat and PET-OMATPES, relaxation in each (152 atoms): 3.8 min on 4 vCPUs (AMD EPYC)", "time_is_shared_with": ["PET-OMATPES", "PET-OMat", "MACE-MPA-0"]}, {"method": "PET-OMat (a learned potential that was trained on PBE), at its own relaxed structure and not DFT's", "program": "UPET 0.3.1; MACE 0.3.16; ASE 3.30", "values": {"formation energy": -2.341}, "vCPU_hours": 0.72, "longest_run": "The learned potentials MACE-MPA-0, PET-MAD, PET-OMat and PET-OMATPES, relaxation in each (152 atoms): 3.8 min on 4 vCPUs (AMD EPYC)", "time_is_shared_with": ["PET-MAD", "PET-OMATPES", "MACE-MPA-0"]}, {"method": "PET-OMATPES (a learned potential that was trained on r²SCAN), at its own relaxed structure and not DFT's", "program": "UPET 0.3.1; MACE 0.3.16; ASE 3.30", "values": {"formation energy": -2.511}, "vCPU_hours": 0.72, "longest_run": "The learned potentials MACE-MPA-0, PET-MAD, PET-OMat and PET-OMATPES, relaxation in each (152 atoms): 3.8 min on 4 vCPUs (AMD EPYC)", "time_is_shared_with": ["PET-MAD", "PET-OMat", "MACE-MPA-0"]}], "the local density approximation": [{"method": "LDA", "program": "our DFT code", "notes": ["Its PAW files were made for PBE, and in tests two programs' LDA formation energies typically differed by 0.01 eV per atom, and by 0.02 in oxides."], "values": {"formation energy": -2.5}, "volume_above_measured_percent": -14.8, "vCPU_hours": 0.068, "longest_run": "Our DFT code, LDA relaxation (8 atoms, 96 k-points, 11 steps): 15 s on 4 vCPUs (AMD EPYC)"}], "GGAs": [{"method": "BLYP", "program": "our DFT code", "values": {"formation energy": -2.371}, "volume_above_measured_percent": 16.5, "vCPU_hours": 0.078, "longest_run": "Our DFT code, BLYP relaxation (8 atoms, 96 k-points, 11 steps): 18 s on 4 vCPUs (AMD EPYC)"}, {"method": "PBE", "program": "VASP 6.6.1", "values": {"formation energy": -2.316}, "volume_above_measured_percent": 9.7}, {"method": "PBE", "program": "our DFT code", "values": {"formation energy": -2.32}, "volume_above_measured_percent": 9.4, "vCPU_hours": 0.083, "longest_run": "Our DFT code, PBE relaxation (8 atoms, 96 k-points, 11 steps): 18 s on 4 vCPUs (AMD EPYC)"}, {"method": "PBEsol", "program": "our DFT code", "values": {"formation energy": -2.311}, "volume_above_measured_percent": -2.8, "vCPU_hours": 0.06, "longest_run": "Our DFT code, PBEsol relaxation (8 atoms, 96 k-points, 10 steps): 15 s on 4 vCPUs (AMD EPYC)"}, {"method": "PBEsol", "program": "VASP 6.6.1", "values": {"formation energy": -2.306}, "volume_above_measured_percent": -2.9}, {"method": "revPBE", "program": "our DFT code", "caution": "Some of these results are doubtful; see the notes after them.", "values": {"formation energy": -2.25}, "volume_above_measured_percent": 35.8, "vCPU_hours": 0.081, "longest_run": "Our DFT code, revPBE relaxation (8 atoms, 96 k-points, 13 steps): 21 s on 4 vCPUs (AMD EPYC)", "notes_on_the_results": {"notes": ["Its layers, chains or molecules are all but unbound in this functional, so its volume probably depends on where the relaxation stopped."]}}, {"method": "RPBE", "program": "our DFT code", "caution": "Some of these results are doubtful; see the notes after them.", "values": {"formation energy": -2.274}, "volume_above_measured_percent": 35.9, "vCPU_hours": 0.083, "longest_run": "Our DFT code, RPBE relaxation (8 atoms, 96 k-points, 12 steps): 23 s on 4 vCPUs (AMD EPYC)", "notes_on_the_results": {"notes": ["Its layers, chains or molecules are all but unbound in this functional, so its volume probably depends on where the relaxation stopped."]}}], "GGAs with dispersion forces": [{"method": "BEEF-vdW", "program": "VASP 6.6.1", "values": {"formation energy": -2.453}, "volume_above_measured_percent": 11.9}, {"method": "optB86b-vdW", "program": "VASP 6.6.1", "values": {"formation energy": -2.401}, "volume_above_measured_percent": -4.6}, {"method": "optB88-vdW", "program": "VASP 6.6.1", "values": {"formation energy": -2.451}, "volume_above_measured_percent": -4.6}, {"method": "PBE+D3", "program": "our DFT code", "values": {"formation energy": -2.319}, "volume_above_measured_percent": -0.9, "vCPU_hours": 0.069, "longest_run": "Our DFT code, PBE+D3 relaxation (8 atoms, 96 k-points, 10 steps): 14 s on 4 vCPUs (AMD EPYC)"}, {"method": "rev-vdW-DF2", "program": "VASP 6.6.1", "values": {"formation energy": -2.387}, "volume_above_measured_percent": -3.1}, {"method": "revPBE+D3", "program": "our DFT code", "values": {"formation energy": -2.228}, "volume_above_measured_percent": 1.7, "vCPU_hours": 0.077, "longest_run": "Our DFT code, revPBE+D3 relaxation (8 atoms, 96 k-points, 10 steps): 16 s on 4 vCPUs (AMD EPYC)"}, {"method": "rVV10", "program": "VASP 6.6.1", "values": {"formation energy": -2.433}, "volume_above_measured_percent": -5.6}, {"method": "vdW-DF-cx", "program": "VASP 6.6.1", "values": {"formation energy": -2.339}, "volume_above_measured_percent": -1.9}, {"method": "vdW-DF2", "program": "VASP 6.6.1", "values": {"formation energy": -2.518}, "volume_above_measured_percent": 3.2}, {"method": "vdW-DF3-opt2", "program": "VASP 6.6.1", "values": {"formation energy": -2.413}, "volume_above_measured_percent": -5.2}, {"method": "BEEF-vdW, with its ensemble's spread", "program": "VASP 6.6.1", "relaxed_again_from": "r²SCAN+rVV10", "uncertainty_of_the_calculation": {"formation energy": 0.21}, "values": {"formation energy": -2.453}}], "meta-GGAs": [{"method": "LAK", "program": "VASP 6.6.1", "values": {"formation energy": -2.59}, "volume_above_measured_percent": -3.7}, {"method": "MS2", "program": "VASP 6.6.1", "values": {"formation energy": -2.24}, "volume_above_measured_percent": -2.3}, {"method": "OFR2", "program": "VASP 6.6.1", "notes": ["In our tests this functional took one or more elements, which it isn't run on, to energies that seem too low by over 0.1 eV per atom. A compound could do the same."], "values": {"formation energy": -2.237}, "volume_above_measured_percent": -4.4}, {"method": "revTPSS", "program": "VASP 6.6.1", "notes": ["In our tests this functional took one or more elements, which it isn't run on, to energies that seem too low by over 0.1 eV per atom. A compound could do the same."], "values": {"formation energy": -2.278}, "volume_above_measured_percent": 5.2}, {"method": "r²SCAN", "program": "our DFT code", "values": {"formation energy": -2.482, "cohesive energy": 3.78}, "volume_above_measured_percent": -2.1, "vCPU_hours": 0.097, "longest_run": "Our DFT code, r²SCAN relaxation (8 atoms, 96 k-points, 9 steps): 18 s on 4 vCPUs (AMD EPYC)"}, {"method": "r²SCAN", "program": "VASP 6.6.1", "values": {"formation energy": -2.483, "cohesive energy": 3.74}, "volume_above_measured_percent": -2.3}, {"method": "r²SCAN", "program": "ABINIT 10.8.3", "notes": ["With this program's PAW files, the formation energies of some oxides, nitrides and fluorides lay 0.04 to 0.07 eV per atom from another program's in tests."], "values": {"formation energy": -2.483}, "volume_above_measured_percent": -1.9}, {"method": "r²SCAN+D3", "program": "our DFT code", "values": {"formation energy": -2.488}, "volume_above_measured_percent": -5.2, "vCPU_hours": 0.08, "longest_run": "Our DFT code, r²SCAN+D3 relaxation (8 atoms, 96 k-points, 10 steps): 21 s on 4 vCPUs (AMD EPYC)"}, {"method": "r²SCAN+D4", "program": "our DFT code", "values": {"formation energy": -2.496}, "volume_above_measured_percent": -4.9, "vCPU_hours": 0.074, "longest_run": "Our DFT code, r²SCAN+D4 relaxation (8 atoms, 96 k-points, 9 steps): 16 s on 4 vCPUs (AMD EPYC)"}, {"method": "r²SCAN+rVV10", "program": "our DFT code", "values": {"formation energy": -2.51, "cohesive energy": 3.87}, "volume_above_measured_percent": -7.4, "vCPU_hours": 0.092, "longest_run": "Our DFT code, r²SCAN+rVV10 relaxation (8 atoms, 96 k-points, 10 steps): 20 s on 4 vCPUs (AMD EPYC)"}, {"method": "r²SCAN-L", "program": "VASP 6.6.1", "notes": ["In our tests this functional took one or more elements, which it isn't run on, to energies that seem too low by over 0.1 eV per atom. A compound could do the same."], "values": {"formation energy": -2.358}, "volume_above_measured_percent": -0.9}, {"method": "SCAN", "program": "VASP 6.6.1", "values": {"formation energy": -2.429}, "volume_above_measured_percent": -4.8}, {"method": "r²SCAN+rVV10, corrected for spin–orbit coupling", "program": "our DFT code", "structure_from": "r²SCAN+rVV10", "spin_orbit_shift_from": {"formation energy": "r²SCAN+rVV10+SOC in our DFT code", "cohesive energy": "r²SCAN+rVV10+SOC in our DFT code"}, "values": {"formation energy": -2.498}, "vCPU_hours": 0.012, "longest_run": "Our DFT code, r²SCAN+rVV10+SOC single point with band energies (8 atoms, 48 k-points, bands at 13 k-points): 11 s on 4 vCPUs (AMD EPYC)"}, {"method": "r²SCAN, corrected for spin–orbit coupling", "program": "our DFT code", "structure_from": "r²SCAN", "spin_orbit_shift_from": {"formation energy": "r²SCAN+SOC in our DFT code", "cohesive energy": "r²SCAN+SOC in our DFT code"}, "values": {"formation energy": -2.47}, "vCPU_hours": 0.014, "longest_run": "Our DFT code, r²SCAN+SOC single point with band energies (8 atoms, 48 k-points, bands at 11 k-points): 13 s on 4 vCPUs (AMD EPYC)"}], "hybrid functionals": [{"method": "HSE06", "program": "our DFT code", "values": {"formation energy": -2.381}, "volume_above_measured_percent": 6.8, "vCPU_hours": 0.26, "longest_run": "Our DFT code, HSE06 relaxation (8 atoms, 32 k-points, 10 steps): 19 s on 16 vCPUs (AMD EPYC)"}, {"method": "HSE06", "program": "VASP 6.6.1", "values": {"formation energy": -2.372}, "volume_above_measured_percent": 6.6}, {"method": "HSE06+D3", "program": "our DFT code", "values": {"formation energy": -2.358}, "volume_above_measured_percent": -3.2, "vCPU_hours": 0.24, "longest_run": "Our DFT code, r²SCAN+rVV10 relaxation (8 atoms, 96 k-points, 10 steps): 20 s on 4 vCPUs (AMD EPYC)"}, {"method": "HSEsol", "program": "our DFT code", "values": {"formation energy": -2.382}, "volume_above_measured_percent": -2.3, "vCPU_hours": 0.49, "longest_run": "Our DFT code, HSEsol relaxation (8 atoms, 32 k-points, 8 steps): 68 s on 16 vCPUs (AMD EPYC)"}, {"method": "PBE0", "program": "our DFT code", "values": {"formation energy": -2.392}, "volume_above_measured_percent": 6.4, "vCPU_hours": 0.35, "longest_run": "Our DFT code, PBE0 relaxation (8 atoms, 32 k-points, 9 steps): 47 s on 16 vCPUs (Intel Xeon)"}, {"method": "r²SCAN0", "program": "our DFT code", "values": {"formation energy": -2.519}, "volume_above_measured_percent": -1.9, "vCPU_hours": 0.3, "longest_run": "Our DFT code, r²SCAN0 single point with band energies (8 atoms, 63 k-points, bands at 3 k-points): 23 s on 16 vCPUs (Intel Xeon)"}, {"method": "r²SCANh", "program": "our DFT code", "values": {"formation energy": -2.496}, "volume_above_measured_percent": -2.1, "vCPU_hours": 0.2, "longest_run": "Our DFT code, r²SCAN relaxation (8 atoms, 96 k-points, 9 steps): 18 s on 4 vCPUs (AMD EPYC)"}, {"method": "HSE06, corrected for spin–orbit coupling", "program": "our DFT code", "structure_from": "HSE06", "spin_orbit_shift_from": {"formation energy": "r²SCAN+SOC in our DFT code"}, "values": {"formation energy": -2.369}, "vCPU_hours": 0.14, "longest_run": "Our DFT code, HSE06+SOC single point (8 atoms, 32 k-points): 29 s on 16 vCPUs (AMD EPYC)"}], "the RPA": [{"method": "RPA", "program": "VASP 6.6.1", "structure_from": "r²SCAN+rVV10", "uncertainty_of_the_calculation": {"formation energy": 0.03, "cohesive energy": 0.05}, "notes": ["The RPA's orbitals, r²SCAN's and not PBEsol's, were chosen here partly because they matched measured energies and volumes slightly better, in tests that may have included this crystal."], "values": {"formation energy": -2.36, "cohesive energy": 3.58}}], "quantum Monte Carlo and coupled clusters": [{"method": "AFQMC", "program": "Our DFT code; VASP 6.6.1", "structure_from": "r²SCAN+rVV10", "uncertainty_of_the_calculation": {"cohesive energy": 0.1}, "notes": ["Our DFT code calculated the energy by auxiliary-field quantum Monte Carlo (AFQMC) for the structure that r²SCAN+rVV10 relaxed, in a supercell of 8 atoms at one k-point, with a basis made from PBEsol's orbitals. VASP carried it to the infinite crystal by the random-phase approximation (RPA) on Hartree–Fock orbitals."], "values": {"cohesive energy": 3.75}}, {"method": "diffusion Monte Carlo", "program": "QMCPACK 4.4.0; Quantum ESPRESSO 7.5", "structure_from": "r²SCAN+rVV10", "uncertainty_of_the_calculation": {"cohesive energy": 0.09}, "values": {"cohesive energy": 3.8}}]}, "without_a_value": [{"methods": ["B3LYP in our DFT code"], "why": "It ran, and gave no value of this that we count. Its report says: Elemental Sb couldn't be calculated in B3LYP, so there is no formation energy."}, {"methods": ["AM05 in VASP"], "why": "It ran, and gave no value of this that we count. Its report says: Elemental F couldn't be calculated in AM05, so there is no formation energy."}]}